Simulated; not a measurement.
{"title": "A matched pair for the selective deposition of Mo: MoCl₅, with SiMe₂(nBu)(NMe₂) as the inhibitor, on W(110) and on Si₃N₄", "precursor": "MoCl₅ [molybdenum pentachloride]", "inhibitor": "SiMe₂(nBu)(NMe₂) [butyl(dimethylamino)dimethylsilane]", "co-reactant": "H₂ [hydrogen]", "series": ["Selective deposition: each precursor, after SiMe₂(nBu)(NMe₂) [butyl(dimethylamino)dimethylsilane], on two surfaces. The first is bare W(110), and the second is amorphous Si₃N₄ with 4.3 NH₂ and 4.3 NH per nm²", "Selective deposition: MoCl₅ [molybdenum pentachloride], after each inhibitor, on two surfaces. The first is bare W(110), and the second is amorphous Si₃N₄ with 4.3 NH₂ and 4.3 NH per nm²"], "method": "Plane-wave PAW DFT, on periodic slabs. Learned potentials quenched any glass and proposed the poses and paths, and r²SCAN+rVV10 refined the lowest, so it gives the structures, bond lengths and charges. The other functionals' energies are single points on those structures, with hybrids only where the slab has a gap. A lower pose or path may exist, and only a few sorts of first reaction were searched. On a layer those were up to three sorts at what is left of the surface, and one attack on the inhibitor.", "known_errors": "Such calculations failed our test of whether they predict a measured selectivity. A kinetic rule, which we fixed beforehand, turned their energies into a call of growth on one surface, on the other, or with no selectivity. It was right for 22 of 50 published cases (44%), where always saying “no selectivity” is right for 25. Of the 25 selective cases it got 6 and had 3 backwards, and it called 9 of the other 25 selective. Where all the functionals agreed it was right for 19 of 38. On 24 further cases it got 11, as does that same guess. This tests the slabs, the energies and that rule together, and says nothing of any one energy's accuracy. The simpler comparisons of rates that are given here weren't tested themselves, and neither they nor the methods' agreement should be read as a forecast of whether or where a film grows. Each surface is one small, ideal patch, which is taken to stay as it is. A rate is that of the most reactive site that was found, however scarce, so a face with few such sites can seem as reactive as one with many. Steps, grain boundaries, dirt, later reactions, the precursor's decomposition in the gas and the growth of nuclei are left out, so a ratio of first steps' rates isn't a film's selectivity. This method's transition states missed our check against measurements: r²SCAN+rVV10 put 18 of 19, mostly of small molecules on silicon and metals, lower against the gas than experiments do, and was off by 0.38 eV on average (76% of their mean size, or 3.7 decades in a rate at 250 °C), and rev-vdW-DF2 by 0.30 eV (59%). A second check judged r²SCAN+rVV10's mean errors by pass marks that we fixed beforehand. Its measurements are mostly of small molecules, and its desorptions mostly of weakly bound ones, near 200 K. The 55 free-energy barriers to desorption from metals were 22% off, mostly too high, which passes, but is no better than guessing one value for all (rev-vdW-DF2 was 30% off, mostly too low, and misses). Without Au and Ag r²SCAN+rVV10's error is 32%, which would miss. The 31 on bare oxides and graphite were 18% off, which passes (rev-vdW-DF2 was 29% off, and misses). The 20 prefactors of desorption were 1.5 decades off, mostly too high, which only just passes, but is no better than guessing one value for all. The 16 free-energy barriers to a first reaction on metals were 26% off, mostly too low, which misses (rev-vdW-DF2 was 26% off, mostly too low, and misses). The 14 free-energy barriers to a layer's decomposition on metals were 51% off, mostly too high, which misses, and is no better than guessing one value for all (rev-vdW-DF2 was 50% off, and misses). The worst was four times too high, in a perfect layer that left its fragments no free site, and 3 more layers gave no value. The 10 chances that a precursor reacts at a collision were 4.2 decades off, too high in 8, which misses, and is no better than guessing one value for all (rev-vdW-DF2 was 4.0 decades off, too high in 8, and misses). About half of those references are our estimates from the dose that saturates a face, whereas the calculation is for its best site. The 12 chances that H₂ or CH₄ reacts at a collision with a metal were 1.6 decades off, too high in 12, which passes (rev-vdW-DF2 was 1.0 decades off, too high in 10, and passes). The 43 full layers' densities were 27% off, which misses. On metals the outcome was right for 42 of 43 molecules that react on heating, and 18 of 27 that leave whole, which misses. Another 5 of its slowest cases hadn't ended. No rate was checked for a precursor of Mo, Ru or Hf, on a native oxide, or for any precursor on a layer. The Si₃N₄ slab isn't in its lowest form. The values here count from the slab as it was prepared, unless they say otherwise.", "definitions": "Energies are electronic ones, in eV, with no zero-point term. A binding energy, a top and a reaction energy count from the surface and the molecule apart, and are negative where they lie lower. A reaction's top is its highest saddle, or what stands in for one, and its products may lie higher still. Its barrier is that top above the whole molecule's bound state, as it's given. No barrier was searched between that state and the gas or a path's start, so the desorption barrier is taken as the binding's size. A reaction's values are those of the site where its path was followed, and its product may lie lower at another. A table of the fastest reaction's rates takes each method's own fastest at each temperature. But on a layer each reaction's way in from the gas was followed too, and gives the top where it's the harder step. A layer's loss counts from the intact layer, with any co-reactant apart. It's that of one of the better-held molecules, so a weaker one may go sooner, and the last ones later. A method that has no value for it is given r²SCAN+rVV10's in the fates. Those and the uptakes are a freshly dosed layer's, before any co-reactant. A star marks what is bound to the surface, and ·H a molecule or ligand that has taken up a hydrogen.", "rates": {"about": "Rates are by transition-state theory, from each named method's energies on r²SCAN+rVV10's structures, with a value for each temperature. The spread is the range of the methods' logarithms. rev-vdW-DF2 and optB88-vdW are close kin, so their agreement shows little. Gases are ideal, with their translation, rigid rotation, symmetry number and spin. Calculated vibrations are r²SCAN+rVV10's harmonic ones, of the whole molecule and of the surface's light atoms that it engages. A small imaginary one counts as real, and any under 50 cm⁻¹ is raised to that. Vibrations from the clean face are r²SCAN+rVV10's harmonic ones for the same sort of state without the inhibitor, so they leave out any entropy that crowding takes. Estimated vibrations come from a rule of ours, which turns a gas's rigid motions into soft vibrations and is fitted to calculated ones, so their prefactors are only typical ones. On 919 calculated states, most of them outside that fit, it misses the free energy's thermal part by 12% on average (about 13-fold in a rate at 280 °C), and by far more with bulky ligands, so it's shifted to match a like calculated state where there is one. Every site is taken to cover 0.2 nm², to match the calculated one, to ignore its neighbours and to trap each molecule that strikes it while it's empty. Desorption follows from that by detailed balance. “At once” marks a constant over kT/h, about 10¹³ s⁻¹, where this theory fails and no spread is given. A reaction's rate is how fast an unreacted site is converted for good, if that were its only reaction. A product can fall back until its by-product leaves, or until a further step uses it up, which is assumed to take a second. Only the time that a site spends unreacted is counted, so a rate can exceed that step's. A layer's group that leaves as a molecule counts as lost only once it's in the gas. An H atom that splits off an arriving molecule on a metal is assumed not to return. The rate includes the wait for a molecule, so it can't exceed the collisions, and methods that all reach that limit may still differ on the barrier. Tunnelling, other conformers and a weakly bound molecule's free gliding are left out, so the spread isn't the whole error. These are single steps on an ideal face, and not rates of growth.", "celsius": [250, 400, 550], "pressures_Pa": {"inhibitor": 100, "co-reactant": 100}}, "surfaces": {"W(110)": {"is": "bare W(110)", "work_function_eV": {"r²SCAN+rVV10": 4.99}}, "Si₃N₄": {"is": "amorphous Si₃N₄ with 4.3 NH₂ and 4.3 NH per nm²", "note": "This is one patch of 1.2 nm² of one glass, whose sites differ from each other and from other patches'. Its top has tetrahedra that share an edge, which may be unusually reactive.", "slab's_band_edges_from_the_vacuum_eV": {"r²SCAN+rVV10": {"highest_filled": -4.53, "lowest_empty": -0.76}, "HSE06-D3(BJ)": {"highest_filled": -5.15, "lowest_empty": -0.75}}}}, "precursor_on_the_clean_surfaces": {"W(110)": {"cell": "1.13 nm², 64 atoms before the gas, 3×3 k-points and 510 eV", "doubts": ["Some of these results are doubtful; see the notes after them."], "whole_molecule": {"held_by": "4 bonds between its Mo and the face's W and 6 bonds between its Cl and the face's W", "shortest_distances_Å": {"its Mo to the face's W": 2.74, "its Cl to the face's W": 2.42}, "its_most_stretched_bond": "Mo–Cl, by 18%", "bader_charge_of_the_bound_molecule_e": -1.73, "binding_energy_eV": {"r²SCAN+rVV10": -6.79, "rev-vdW-DF2": -6.19, "optB88-vdW": -6.05, "spread": "0.74 eV (11%)"}, "vibrations": "calculated", "desorption": {"log10_prefactor_per_second_at_400_C": 18.0, "log10_rate_constant_per_second": {"r²SCAN+rVV10": [-46.1, -31.8, -22.7], "rev-vdW-DF2": [-40.3, -27.3, -19.1], "optB88-vdW": [-39.0, -26.3, -18.2], "spread": [7.1, 5.5, 4.5]}}}, "fastest_reaction_by_r²SCAN+rVV10_at_400_C": {"equation": "MoCl₅ → MoCl₄* + Cl*", "doubts": ["Some of these results are doubtful; see the notes after them."], "sort": "scission of its Mo–Cl bond", "lengths_at_its_top_Å": {"Mo–Cl, parting": 2.69}, "bader_charge_of_the_gas's_atoms_at_its_end_e": -1.92, "vibrations": "calculated", "log10_prefactor_per_second_at_400_C": 12.5, "notes_on_the_results": {"doubts": ["By r²SCAN+rVV10 at 400 °C its product mostly falls back, so its rate rests on the assumed further step, and would be higher if that is quicker, as when its parts move apart on the metal or one of them desorbs."]}}, "notes_on_the_results": {"doubts": ["The search for poses also met a reacted state (MoCl₅ → MoCl₃* + Cl* + Cl*) at about -7.4 eV in r²SCAN+rVV10, below the bound molecule and every product on the surface that is given. No path to it is given, so the molecule may be held more firmly than these values and rates suggest."]}}, "Si₃N₄": {"cell": "1.16 nm², 105 atoms before the gas, 1×1 k-points and 510 eV", "doubts": ["Some of these results are doubtful; see the notes after them."], "whole_molecule": {"held_by": "1 bond between its Mo and the face's N and 2 hydrogen bonds between its Cl and the face's H", "shortest_distances_Å": {"its Mo to the face's N": 1.88, "its Cl to the face's H": 2.08}, "its_most_stretched_bond": "Mo–Cl, by 10%", "bader_charge_of_the_bound_molecule_e": -0.68, "binding_energy_eV": {"r²SCAN+rVV10": -2.49, "rev-vdW-DF2": -2.27, "optB88-vdW": -2.47, "HSE06-D3(BJ)": -2.83, "spread": "0.56 eV (22%)"}, "vibrations": "calculated", "desorption": {"log10_prefactor_per_second_at_400_C": 18.3, "log10_rate_constant_per_second": {"r²SCAN+rVV10": [-4.3, 0.8, 3.9], "rev-vdW-DF2": [-2.2, 2.4, 5.2], "optB88-vdW": [-4.1, 0.9, 4.1], "HSE06-D3(BJ)": [-7.5, -1.8]}}}, "fastest_reaction_by_r²SCAN+rVV10_at_400_C": {"equation": "N–H* + MoCl₅ → N–MoCl₄* + HCl", "sort": "exchange of its Cl with the face's N–H", "lengths_at_its_top_Å": {"N–H, parting": 3.25, "Mo–Cl, parting": 3.53, "Mo–N, forming": 1.92}, "vibrations": "calculated", "log10_prefactor_per_second_at_400_C": 12.4, "notes_on_the_results": {"doubts": ["At its path's end the HCl has given its proton to another atom, so its desorption energy includes its forming again."]}}, "other_reactions": [{"equation": "MoCl₅ → MoCl₅*, with new covalent bonds", "notes_on_the_results": {"doubts": ["At 400 °C its product mostly falls back."]}}], "notes_on_the_results": {"doubts": ["One of the face's protons moved to, or well towards, another atom under the bound molecule. The binding includes that, and no barrier to it was searched for."]}}}, "inhibitor_on_the_clean_surfaces": {"W(110)": {"cell": "1.13 nm², 64 atoms before the gas, 3×3 k-points and 510 eV", "doubts": ["Some of these results are doubtful; see the notes after them."], "whole_molecule": {"held_by": "1 bond between its N and the face's W", "shortest_distances_Å": {"its N to the face's W": 2.41}, "its_most_stretched_bond": "Si–N, by 6%", "bader_charge_of_the_bound_molecule_e": -0.13, "binding_energy_eV": {"r²SCAN+rVV10": -1.73, "rev-vdW-DF2": -1.41}, "vibrations": "calculated", "desorption": {"log10_prefactor_per_second_at_400_C": 20.0, "log10_rate_constant_per_second": {"r²SCAN+rVV10": [3.9, 7.5, 9.8], "rev-vdW-DF2": [6.9, 9.9, 11.7], "optB88-vdW": [6.2, 9.3, 11.2], "spread": [3.0, 2.4]}}}, "fastest_reaction_by_r²SCAN+rVV10_at_400_C": {"equation": "SiMe₂(nBu)(NMe₂) → C₈H₂₀NSi* + H*, by C–H scission", "doubts": ["Some of these results are doubtful; see the notes after them."], "sort": "scission of one of its C–H bonds", "lengths_at_its_top_Å": {"C–H, parting": 1.39}, "bader_charge_of_the_gas's_atoms_at_its_end_e": -1.18, "barrier_eV": {"r²SCAN+rVV10": 0.29, "rev-vdW-DF2": 0.31, "optB88-vdW": 0.41, "spread": "0.12 eV (41%)"}, "top_eV": {"r²SCAN+rVV10": -1.43, "rev-vdW-DF2": -1.09, "optB88-vdW": -1.08, "spread": "0.35 eV (24%)"}, "reaction_energy_eV": {"r²SCAN+rVV10": -2.93, "rev-vdW-DF2": -2.44, "optB88-vdW": -2.37, "spread": "0.56 eV (19%)"}, "vibrations": "calculated", "log10_prefactor_per_second_at_400_C": 12.3, "notes_on_the_results": {"doubts": ["On its path the molecule comes near its periodic image, so the values include that contact.", "Its reaction energy is that of a lower form of the product, to which no way was calculated."]}}, "log10_rate_of_the_fastest_reaction_per_site_per_second": {"r²SCAN+rVV10": [5.3, 5.2, 5.1], "rev-vdW-DF2": [5.3, 5.2, 4.4], "optB88-vdW": [5.3, 5.1, 4.3], "spread": [0.0, 0.1, 0.8]}, "other_reactions": [{"equation": "SiMe₂(nBu)(NMe₂) → SiMe₂(nBu)* + NMe₂*", "doubts": ["Some of these results are doubtful; see the notes after them."], "r²SCAN+rVV10": {"top_eV": -1.18, "reaction_energy_eV": -2.18}, "notes_on_the_results": {"doubts": ["At 400 °C its product mostly falls back.", "Another proposed path, which might be lower, came to nothing in DFT.", "On its path the molecule comes near its periodic image, so the values include that contact."]}}], "notes_on_the_results": {"doubts": ["The bound molecule comes within 2.4 Å of its periodic image, so its energy includes that contact."]}}, "Si₃N₄": {"cell": "2.33 nm², 210 atoms before the gas, 1×1 k-points and 510 eV", "whole_molecule": {"held_by": "1 hydrogen bond between its N and the face's H", "shortest_distances_Å": {"its N to the face's H": 2.16}, "bader_charge_of_the_bound_molecule_e": 0.0, "binding_energy_eV": {"r²SCAN+rVV10": -0.87, "rev-vdW-DF2": -0.75, "optB88-vdW": -1.04, "HSE06-D3(BJ)": -0.92, "ωB97M-V": -0.97, "spread": "0.29 eV (33%)"}, "vibrations": "calculated", "desorption": {"log10_rate_constant_per_second": {"r²SCAN+rVV10": [12.0, "at once", "at once"], "rev-vdW-DF2": ["at once", "at once", "at once"], "optB88-vdW": [10.2, 12.2, "at once"], "HSE06-D3(BJ)": [11.4, 13.1, "at once"], "ωB97M-V": [11.0, 12.8, "at once"]}}}, "fastest_reaction_by_r²SCAN+rVV10_at_400_C": {"equation": "N–H* + SiMe₂(nBu)(NMe₂) → N–SiMe₂(nBu)* + HNMe₂", "sort": "exchange of its NMe₂ with the face's N–H", "lengths_at_its_top_Å": {"N–H, parting": 1.76, "H–N, forming": 1.05, "Si–N, forming": 2.42}, "barrier_eV": {"r²SCAN+rVV10": 1.38, "rev-vdW-DF2": 1.29, "optB88-vdW": 1.33, "HSE06-D3(BJ)": 1.34, "ωB97M-V": 1.42, "spread": "0.13 eV (9%)"}, "top_eV": {"r²SCAN+rVV10": 0.52, "rev-vdW-DF2": 0.54, "optB88-vdW": 0.29, "ωB97M-V": 0.45}, "reaction_energy_with_the_by_product_in_the_gas_eV": {"r²SCAN+rVV10": -0.59, "rev-vdW-DF2": -0.54, "optB88-vdW": -0.73, "HSE06-D3(BJ)": -0.76, "ωB97M-V": -0.67, "spread": "0.22 eV (37%)"}, "desorption_barrier_of_the_by_product_eV": {"r²SCAN+rVV10": 0.45, "rev-vdW-DF2": 0.4, "optB88-vdW": 0.52, "HSE06-D3(BJ)": 0.48, "ωB97M-V": 0.46, "spread": "0.12 eV (27%)"}, "vibrations": "calculated", "log10_prefactor_per_second_at_400_C": 11.3}, "log10_rate_of_the_fastest_reaction_per_site_per_second": {"r²SCAN+rVV10": [-8.8, -7.4, -6.5], "rev-vdW-DF2": [-9.0, -7.6, -6.7], "optB88-vdW": [-6.6, -5.7, -5.1], "HSE06-D3(BJ)": [-7.8, -6.7, -5.9], "ωB97M-V": [-8.2, -7.0, -6.2], "spread": [2.4]}}}, "inhibitor_layers": {"W(110)": {"form": "a layer of SiC₈H₂₀N from SiMe₂(nBu)(NMe₂), held by C–W and N–W bonds (SiMe₂(nBu)(NMe₂) → SiC₈H₂₀N* + ½ H₂)", "molecules_in_the_cell": 3, "molecules_per_nm2": 2.0, "height_Å": 7.8, "bonds_to_the_face": {"C–W": {"for_each_molecule": 2.0, "mean_Å": 2.35}, "N–W": {"for_each_molecule": 1.0, "mean_Å": 2.41}}, "share_of_the_face_hidden_from_above": 0.92, "widest_opening_with_one_missing_Å": 3.5, "energy_of_adding_the_first_eV": {"r²SCAN+rVV10": -1.93, "rev-vdW-DF2": -1.65, "optB88-vdW": -1.64, "spread": "0.29 eV (15%)"}, "loss_by_heat": {"equation": "C₈H₂₀NSi* → CH₂* + C₇H₁₈NSi*", "doubts": ["Only the scission of one of each molecule's Si–C bonds was searched. Its other bonds may part far sooner.", "Some of these results are doubtful; see the notes after them."], "top_eV": {"rev-vdW-DF2": 0.15, "optB88-vdW": 0.23}, "reaction_energy_eV": {"rev-vdW-DF2": -0.82, "optB88-vdW": -0.72}, "vibrations": "calculated and estimated", "log10_rate_of_crossing_its_top_per_molecule_per_second": {"rev-vdW-DF2": [11.4], "optB88-vdW": [10.6, 11.1, 11.4]}, "notes_on_the_results": {"doubts": ["By r²SCAN+rVV10 at 400 °C its product mostly falls back, so its rate of crossing is an upper limit on its decomposing by this path.", "In C₈H₂₀NSi* → CH₂* + C₇H₁₈NSi* nothing was followed to the gas. Its products lie where the path ended, which may be far above their lowest places. So the molecule may decompose nearly as fast as it crosses that top."]}}}, "Si₃N₄": {"no_layer": "No layer was built, since by r²SCAN+rVV10 the whole molecule leaves within a second even at 100 °C, and no reaction that was found would leave a lasting product within an hour at 1 kPa and up to 400 °C."}}, "precursor_on_a_full_layer": {"W(110)": {"note": "These take the layer as given, though r²SCAN+rVV10 doesn't show it to stay at 250 or 400 or 550 °C.", "cell": "1.48 nm², with 174 atoms in the slab and its layer, 2×2 k-points and a cutoff of 510 eV", "doubts": ["Some of these results are doubtful; see the notes after them."], "whole_molecule": {"held_by": "bonding of its Mo to the face's W and bonding of its Cl to the face's W", "shortest_distances_Å": {"its Cl to the face's W": 2.43, "its Mo to the face's W": 2.63}, "height_of_its_Mo_above_the_undisturbed_layer's_highest_heavy_atom_Å": -5.3, "bader_charge_of_the_bound_molecule_e": -2.02, "binding_energy_eV": {"r²SCAN+rVV10": -5.84, "rev-vdW-DF2": -5.28, "optB88-vdW": -5.31, "spread": "0.56 eV (10%)"}, "vibrations": "estimated", "desorption": {"log10_prefactor_per_second_at_400_C": 18.7, "log10_rate_constant_per_second": {"r²SCAN+rVV10": [-36.9, -24.5, -16.6], "rev-vdW-DF2": [-31.4, -20.2, -13.1], "optB88-vdW": [-31.8, -20.5, -13.4], "spread": [5.5, 4.3, 3.5]}}}, "reactions": "No further reaction was searched, since in the learned potential the precursor reacts freely with the face itself. The products of scission of its Mo–Cl bond didn't keep their bonds as DFT relaxed them.", "notes_on_the_results": {"doubts": ["The search moved inhibitors by up to 3.4 Å across the face, and the energies include that. No barrier to those moves was calculated, so the layer may block more than this shows."]}}}, "precursor_on_a_layer_with_one_molecule_missing": {"W(110)": {"note": "These take the layer as given, though r²SCAN+rVV10 doesn't show it to stay at 250 or 400 or 550 °C.", "cell": "1.48 nm², with 144 atoms in the slab and its layer, 2×2 k-points and a cutoff of 510 eV", "not_searched": ["No further reaction was searched, since in the learned potential the precursor reacts freely with the face itself."], "whole_molecule": {"held_by": "bonding of its Mo to the face's W and bonding of its Cl to the face's W", "shortest_distances_Å": {"its Cl to the face's W": 2.48, "its Mo to the face's W": 2.55}, "height_of_its_Mo_above_the_undisturbed_layer's_highest_heavy_atom_Å": -2.9, "bader_charge_of_the_bound_molecule_e": -2.03, "binding_energy_eV": {"r²SCAN+rVV10": -6.71, "rev-vdW-DF2": -6.2, "optB88-vdW": -6.21, "spread": "0.51 eV (8%)"}, "vibrations": "estimated", "desorption": {"log10_prefactor_per_second_at_400_C": 18.7, "log10_rate_constant_per_second": {"r²SCAN+rVV10": [-45.2, -30.9, -21.9], "rev-vdW-DF2": [-40.3, -27.1, -18.8], "optB88-vdW": [-40.4, -27.2, -18.9], "spread": [4.9, 3.8, 3.1]}}}, "fastest_reaction_by_r²SCAN+rVV10_at_400_C": {"doubts": ["Its top is a structure with a sum of its reacting bonds' lengths held where, in DFT's own scan along that, the force on its spring changed sign.", "Some of these results are doubtful; see the notes after them."], "sort": "scission of its Mo–Cl bond", "lengths_at_its_top_Å": {"Mo–Cl, parting": 3.12}, "barrier_eV": {"r²SCAN+rVV10": 0.32, "rev-vdW-DF2": 0.37, "optB88-vdW": 0.41, "spread": "0.09 eV (28%)"}, "top_eV": {"r²SCAN+rVV10": -6.39, "rev-vdW-DF2": -5.83, "optB88-vdW": -5.8, "spread": "0.59 eV (9%)"}, "reaction_energy_eV": {"r²SCAN+rVV10": -6.99, "rev-vdW-DF2": -6.34, "optB88-vdW": -6.23, "spread": "0.76 eV (11%)"}, "vibrations": "from the clean face and estimated", "log10_prefactor_per_second_at_400_C": 13.2, "notes_on_the_results": {"doubts": ["A constrained structure stands in for its transition state, so its rate is rough. By r²SCAN+rVV10 at 400 °C its product mostly falls back, so its rate rests on the assumed further step, and would be higher if that is quicker, as when its parts move apart on the metal or one of them desorbs.", "Other bonds changed too, or an inhibitor was pushed up, and the energies include that."]}}, "log10_rate_of_the_fastest_reaction_per_site_per_second": {"r²SCAN+rVV10": [3.1, 2.6, 2.4], "rev-vdW-DF2": [1.8], "optB88-vdW": [0.6, 0.6, 0.7]}}}, "comparison": {"about": "These are calculated steps on ideal slabs, and no forecast of whether or where a film grows, even where the methods agree. A rule that we built on such steps called 22 of 50 published cases of selective deposition rightly (44%), where always saying “no selectivity” gets 25. What follows comes from the same states as the rates above. The precursor's uptake is how often an empty site gains it for at least a second. Where the bound molecule stays that long, every collision is assumed to count, less any that a calculated saddle before that state turns back. Otherwise it's the collisions times the chance of its likeliest reaction that leaves its central atom there. It has a range where a product can fall back or carry that atom off, or where the whole molecule, if it ignored its neighbours, would fill most sites but leaves within a second, as the further step that uses that state up takes a second or no time. Where r²SCAN+rVV10 has a by-product leave within that second, its calculated exit is the further step, and gives no range. By our own criterion the inhibitor stays where a lone molecule takes the layer's form within 100 s at 100 Pa, and then can't return to the gas within a second. A form that loses an H to a metal, or an acidic one to a bare metallic nitride's N or a metal's adsorbed O (whose hop to the metal is assumed), stays instead unless it's over 0.2 eV uphill in free energy, with that H adsorbed or gone as H₂ at 0.1 Pa, and always where we lack the H's energy. The layer is then taken to be complete, unless heat removes one of its molecules, or takes one over the top of a scission on a metal (other than a β hydrogen's), within a second, which may only thin it, and the precursor then has no rate. Nor has it where a form that wouldn't last crosses such a top, or loses one of two fragments other than H, sooner than it returns to the gas. Otherwise, where no form stays the surface is taken to be clean, though a few molecules may still break there, and where only another form does, whose layer wasn't calculated, the precursor has no rate. A layer is full by our own cut-off on what a further molecule gains, and a missing molecule's site is as it was before the inhibitor came. Further bonds, cross-links and reactions of a molecule's leftover ligands are left out, and only a few sorts of loss were searched. A form that has given off a by-product is assumed not to return, though on a hydroxylated oxide it might, by taking a neighbouring OH's proton.", "the_inhibitor's_fate": {"W(110)": {"note": "These leave out a possible way of decomposing, which wasn't searched.", "r²SCAN+rVV10": ["thins or decomposes", "thins or decomposes", "thins or decomposes"], "rev-vdW-DF2": ["thins or decomposes", "thins or decomposes", "thins or decomposes"], "optB88-vdW": ["thins or decomposes", "thins or decomposes", "thins or decomposes"]}, "Si₃N₄": {"r²SCAN+rVV10": ["reacts too slowly to stay", "reacts too slowly to stay", "reacts too slowly to stay"], "rev-vdW-DF2": ["reacts too slowly to stay", "reacts too slowly to stay", "reacts too slowly to stay"], "optB88-vdW": ["reacts too slowly to stay", "reacts too slowly to stay", "reacts too slowly to stay"], "HSE06-D3(BJ)": ["reacts too slowly to stay", "reacts too slowly to stay", "reacts too slowly to stay"], "ωB97M-V": ["reacts too slowly to stay", "reacts too slowly to stay", "reacts too slowly to stay"]}}, "log10_of_the_precursor's_uptake_on_W(110)_over_that_on_Si₃N₄": {"without the inhibitor": {"r²SCAN+rVV10": [0.0, 0.1, 0.5], "rev-vdW-DF2": [0.0, 0.5, "0.4 to 1.4"], "optB88-vdW": [0.0, 0.0]}}, "at_400_C": {"without the inhibitor": "By r²SCAN+rVV10, on W(110) the precursor binds by 6.8 eV and stays, and is assumed to be taken up at every collision, which is an upper limit, as any barrier on its way in is left out. On Si₃N₄ the precursor is taken up by reacting (N–H* + MoCl₅ → N–MoCl₄* + HCl), at about 10^4 s⁻¹. On Si₃N₄ that uptake is an empty site's, but most sites hold the whole molecule, and so react at about 10^2 s⁻¹. Its calculated uptake is within tenfold on the two by all 3 methods. It's over 1 s⁻¹ on both by all 3 methods."}}, "run_times": {"about": "Measured hours of all the calculations that this pair draws on, most of which other records share. A card is a GPU.", "programs": ["dft", "dft", "PET-MAD-S 1.6.0", "dft-python", "simple-dftd3 1.7"], "r²SCAN+rVV10": {"core_hours": 2243.45}, "rev-vdW-DF2": {"core_hours": 141.93}, "optB88-vdW": {"core_hours": 168.9}, "HSE06-D3(BJ)": {"core_hours": 13.08, "card_hours": 0.07}, "ωB97M-V": {"core_hours": 79.43, "card_hours": 0.01}, "searches, and other runs": {"core_hours": 389.4, "card_hours": 0.15}}}